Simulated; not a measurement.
{"formula": "Ba8PdPt3", "space_group": "R-3m", "property": "Bader charges", "method": {"name": "r²SCAN+rVV10, with Bader's analysis of the density", "program": "our DFT code", "known_error": "In our tests on over 100 crystals, our DFT code's and VASP's mean charges of an element differed by 0.01 e in the median, and by about 0.3 e at most, in perchlorates, where our DFT code's match a calculation with all the electrons."}, "notes": ["A Bader charge is not an oxidation state: in a salt it's usually smaller, and in an alloy it also counts how the atoms share the space.", "Our own script averages the atoms' charges, and gives any maximum of the density on a bond between two like atoms of a non-metal or metalloid to those atoms.", "Electrons between the atoms, as in an electride, count as an atom's unless the density has a maximum there.", "The values leave out spin–orbit coupling."], "structure": {"cell": {"a": 9.119, "c": 22.232}, "sites": [["Ba", "6c", 0, 0, 0.2577], ["Ba", "18h", 0.1649, 0.8351, 0.5911], ["Pd", "3a", 0, 0, 0], ["Pt", "9e", 0.5, 0, 0]], "relaxed_in": "r²SCAN+rVV10", "starting_structure": "a calculated one from the Alexandria database"}, "values": {"mean_charges_e": {"Ba": 0.86, "Pd": -1.6, "Pt": -1.77}, "mean_basin_volumes_Å3": {"Ba": 44.9, "Pd": 43.0, "Pt": 43.8}}, "ground_state": {"method": "r²SCAN+rVV10", "program": "our DFT code", "energy_above_hull_meV_per_atom": 1, "magnetic_order": "none"}, "run_times": {"this_property": ["Our DFT code, r²SCAN+rVV10 single point with Bader charges (12 atoms, 6×6×6 k-mesh): 23 s on 16 vCPUs (AMD EPYC)."]}}